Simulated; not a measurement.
{"fragment": "SiCH3", "formula": "SiCH3", "face": "CoSi₂(110)", "about": "Part of a network of reactions for the thermal atomic layer deposition of CoSi2 on itself. The slab was cut from the crystal at rev-vdW-DF2's lattice (a = 5.349 Å), and is 7.6 Å thick, with its lowest 60% of atoms held and Co and Si outermost. In rev-vdW-DF2 its surface energy is 16% above that of the lowest face that was tried, (111), at chemical potentials midway between those of the film's equilibria with its two neighbouring solids. In rev-vdW-DF2's tests of this slab with Cl, CO and an adatom, a finer k-mesh than the energies' moved an energy of adsorption by up to 0.03 eV (1.8%), a wider cell (where the site was the same) by 0.02 eV (1.3%), and more held layers by 0.03 eV (1.8%), where the percentages are of those energies' mean size.", "method": "Plane-wave PAW DFT. rev-vdW-DF2 made the structures and vibrations, from starts that learned potentials proposed, and r²SCAN+rVV10, optB88-vdW and RPBE are single points on those structures. optB88-vdW is close kin to rev-vdW-DF2, so their agreement shows little, and RPBE has no dispersion, so it binds large fragments too weakly. A star marks what is adsorbed. Each fragment is alone in its cell on a clean face, where a film that grows is crowded and rough. Energies are electronic, with no zero-point energy unless they say so. The slab is Co30Si60, with its lowest 54 atoms held, in a cell of 1.21 nm² by 25 Å, with a dipole correction. Its k-mesh is 2×2 shifted for structures and 3×3 shifted for energies, which are extrapolated from a Gaussian smearing of 0.2 eV. Each energy had a search for lower electronic states. rev-vdW-DF2's also tested for a magnet, and the other methods have spin only where it found one. Free molecules and solids were relaxed in rev-vdW-DF2 too, in cells and meshes of their own, and each method has one cutoff for them and the slab. Atoms count as bonded within 1.22 times the sum of their covalent radii plus 0.1 Å, and hollows of different stacking aren't told apart. Wavenumbers are with the slab held still, so by the reduced mass the stretch of a bond to one of its atoms is too low, by up to about half where that atom is much the lighter.", "search": "The learned potential PET-MAD relaxed 40 starts, which were made by docking it at random sites. It then tried 16 changes to the lowest. Another learned potential relaxed 96 more starts. DFT relaxed 2 of the proposed structures.", "known_errors": ["Against 9 binding energies of H, O and small molecules on Ru, Rh and Ir, derived from measurements, the mean absolute error was 0.33 eV (29% of the mean size) in rev-vdW-DF2, 0.49 (43%) in r²SCAN+rVV10, 0.33 (29%) in optB88-vdW and 0.29 (25%) in RPBE. In rev-vdW-DF2, all of them were too strong. RPBE's error is mostly that of NH₃ and two alkanes, which it binds too weakly or not at all. In rev-vdW-DF2, 7 differences between them of over 0.2 eV (0.61 on average) were 25% off, and 100% had the right sign. So rev-vdW-DF2 missed our pass mark (0.2 eV and 25%, with differences under 50% off and 85% right in sign). Trends between faces are barely tested. No measured case had a halogen, a precursor or a large ligand, or was on Mo or a compound.", "A random 75 early fragments were searched again, about three times as hard and from another seed. In rev-vdW-DF2 that found a state over 0.1 eV lower (3% of a mean formation energy) in 6 of them, by at most 0.8 eV. The larger ones among them had had about 50 to 65 starts on PET-MAD, where later ones have 112."], "formation_energy_eV": {"reaction": "CH4(g) + SiH4(g) → SiCH3* + 2.5 H2(g)", "rev-vdW-DF2": -0.7, "r²SCAN+rVV10": -0.91, "optB88-vdW": -0.49, "RPBE": -0.29, "range": "0.62 eV, 104% of their mean size (0.42 eV without RPBE)", "signs": "agree"}, "in_rev-vdW-DF2": {"bonded": "Si to 2 Co and 4 Si", "bonds_to_the_slab_Å": {"Si5–Co(s)": [2.58, 2.58], "Si5–Si(s)": [2.6, 2.61, 2.61, 2.62]}, "own_bonds_Å": {"C1–H2": 1.1, "C1–H3": 1.1, "C1–H4": 1.1, "C1–Si5": 1.89}, "bader_charge_e": 0.21, "bader_charges_e": {"C1": -0.71, "H2": 0.03, "H3": 0.03, "H4": 0.03, "Si5": 0.83}, "work_function_eV": {"clean": 5.09, "with_it": 4.68}, "d_band_centre_of_the_bonded_atoms_when_clean_eV": -1.17, "largest_move_of_a_slab_atom_Å": 0.34, "wavenumbers_cm-1": "45 103 112 190 197 207 673 744 746 1219 1395 1396 2941 3025 3026", "poses_and_their_eV_above_it_on_the_structures_mesh": [["Si to 2 Co and 4 Si", 0.0], ["Si to 2 Co and 2 Si", 0.34]], "structure_Å": "C1 0.00 0.00 3.04; H2 -0.25 1.00 3.42; H3 -0.74 -0.72 3.42; H4 0.99 -0.28 3.42; Si5 0.00 -0.01 1.15; Co(s) -2.21 -0.77 0.06; Co(s) 2.21 0.77 0.06; Si(s) -1.81 1.49 0.03; Si(s) -0.49 -2.30 0.02; Si(s) 0.49 2.30 0.02; Si(s) 1.81 -1.50 0.02"}, "run_times": ["a search for a fragment's poses with the learned potential PET-MAD (95 atoms): 262 s on 16 vCPUs (AMD EPYC).", "relaxations with a learned potential, and not DFT (95 atoms): 14 s on one shared H100.", "rev-vdW-DF2 relaxation of a slab, 3 runs (90 to 95 atoms): 25 to 431 s each on 16 vCPUs (AMD EPYC, Intel Xeon).", "rev-vdW-DF2 single point on a slab, with a search for lower electronic states, 3 runs (90 to 95 atoms): 59 to 484 s each on 16 vCPUs (AMD EPYC, Intel Xeon).", "r²SCAN+rVV10 single point on a slab, with a search for lower electronic states, 2 runs (90 to 95 atoms): 132 to 292 s each on 16 vCPUs (AMD EPYC, Intel Xeon).", "optB88-vdW single point on a slab, with a search for lower electronic states, 2 runs (90 to 95 atoms): 103 to 154 s each on 16 vCPUs (AMD EPYC, Intel Xeon).", "RPBE single point on a slab, with a search for lower electronic states, 2 runs (90 to 95 atoms): 38 to 153 s each on 16 vCPUs (AMD EPYC, Intel Xeon).", "rev-vdW-DF2 force constants of an adsorbate by finite differences in the DFT code (95 atoms): 663 s on 16 vCPUs (AMD EPYC)."]}